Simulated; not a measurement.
{"formula": "LaYSe3", "space_group": "Pnma", "property": "band gap", "method": {"name": "HSE06, without phonons or spin–orbit coupling, but for the values that name the coupling", "program": "dft", "known_error": "In our tests on 150 semiconductors to which it gave 1 to 4 eV, HSE06 missed the measured gap by 0.3 eV on average, and was up to about 1 eV too narrow in ionic ones."}, "notes": ["HSE06's band edges were sought on its k-mesh, at points where the ground state's bands lie at or near their edges, and where its own levels pointed to a narrower gap. So a place that symmetry doesn't fix is usually taken from those bands, and is only rough.", "In our tests on 16 gaps under 4 eV, HSE06 with the coupling was 0.2 eV narrower than measured on average, and it can be 1 eV narrower in an ionic crystal.", "Coordinates of k are in the reciprocal axes of the conventional cell."], "structure": {"cell": {"a": 7.782, "b": 4.198, "c": 16.047}, "sites": [["La", "4c", 0.1396, 0.25, 0.2001], ["Y", "4c", 0.272, 0.25, 0.9567], ["Se", "4c", 0.0099, 0.25, 0.3951], ["Se", "4c", 0.1526, 0.25, 0.7846], ["Se", "4c", 0.3742, 0.25, 0.5602]], "relaxed_in": "r²SCAN+rVV10", "starting_structure": "a calculated one from the Alexandria database"}, "values": {"band_gap_eV": 1.19, "gap_type": "indirect", "valence_top_at": "near k = (0.42, 0, 0)", "conduction_bottom_at": "Γ", "least_direct_gap_eV": 1.22, "least_direct_gap_at": "Γ", "band_gap_with_spin_orbit_eV": 1.12}, "ground_state": {"method": "r²SCAN+rVV10", "program": "dft", "energy_above_hull_meV_per_atom": 3, "band_gap_eV": 0.86, "magnetic_order": "none"}, "notes_on_the_results": {"notes": ["The gap with spin–orbit coupling is HSE06's, less the 0.07 eV that the coupling takes from the gap in r²SCAN on this structure.", "In r²SCAN the coupling makes the gap direct."]}, "run_times": {"this_property": ["HSE06 single point with band energies (20 atoms, 30 k-points, bands at 4 k-points): 36 s on 32 vCPUs (AMD EPYC).", "r²SCAN single point, 2 runs (20 atoms): 15 s (16 k-points) and 39 s (80 k-points) on 4 vCPUs (AMD EPYC).", "r²SCAN single point with band energies (20 atoms, 40 k-points, bands at 76 k-points): 25 s on 16 vCPUs (AMD EPYC).", "r²SCAN single point with band energies, 2 runs (20 atoms, 40 k-points): 29 s (bands at 6 k-points) and 30 s (bands at 9 k-points) on 4 vCPUs (AMD EPYC).", "r²SCAN+SOC single point with band energies (20 atoms, 30 k-points, with a search for the band edges over many further k-points): 42 s on 16 vCPUs (AMD EPYC).", "Together these used 45 vCPU-minutes.", "Of these, the runs added for a study of the band edges with spin–orbit coupling (methods run: r²SCAN, r²SCAN+SOC) used 25 vCPU-minutes.", "A calculation may also rest on runs that weren't added for it."]}}